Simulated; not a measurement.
{"formula": "Fe2Cu2Al3", "space_group": "Cmmm", "property": "electric field gradients and quadrupole couplings", "method": {"name": "r²SCAN", "program": "dft", "known_error": "In our tests on 74 crystals, none a known magnet or with a U, 83 quadrupole couplings lay typically 10% from the measured ones, but small ones can be far off, and in four salts with nearly degenerate d orbitals Fe's Mössbauer splittings were mostly 1.6 to 3 times too large."}, "notes": ["The gradients are for atoms at rest. Vzz is the tensor's principal value of largest size. A coupling is the size of eQVzz/h, for the isotope's tabulated quadrupole moment Q (Stone, IAEA, INDC(NDS)-0833, 2021). A site's number counts its element's sites in the structure's order.", "The gradients are those of the magnetic state, whose order, uneven filling of the orbitals or slight distortion can give a site a gradient or an asymmetry that the structure's symmetry forbids. Where it makes a site's atoms differ, the largest is given. An NQR line leaves out the hyperfine field of that order, which would split it.", "The remaining notes are on the crystal's structure and ground state.", "r²SCAN puts the magnetic metals Cr, Fe and Co too low in energy beside many of their compounds, so one that has been made can seem unstable, most of all where that element is among its competing phases.", "r²SCAN can give a metal moments that are too large, or that the real one lacks, and can choose the wrong order."], "caution": "Some of these results are doubtful; see the notes after them.", "structure": {"cell": {"a": 3.882, "b": 17.705, "c": 2.608}, "sites": [["Fe", "4i", 0, 0.0689, 0], ["Cu", "4i", 0, 0.2098, 0], ["Al", "2c", 0.5, 0, 0.5], ["Al", "4j", 0, 0.3474, 0.5]], "relaxed_in": "r²SCAN", "starting_structure": "a calculated one from the Alexandria database"}, "values": {"sites": {"Fe": {"Vzz_1e21_V_per_m2": 1.78, "asymmetry": 0.13}, "Cu": {"Vzz_1e21_V_per_m2": 2.28, "asymmetry": 0.49, "Vzz_axis": "along c (towards a neighbouring Cu)", "isotope": "63Cu", "quadrupole_coupling_size_MHz": 12.1, "highest_NQR_line_MHz": 6.31}, "Al1": {"Vzz_1e21_V_per_m2": -1.75, "asymmetry": 0.57, "isotope": "27Al", "quadrupole_coupling_size_MHz": 6.21, "highest_NQR_line_MHz": 1.76}, "Al2": {"Vzz_1e21_V_per_m2": 1.01, "asymmetry": 0.59, "isotope": "27Al", "quadrupole_coupling_size_MHz": 3.58, "highest_NQR_line_MHz": 1.01}}}, "ground_state": {"method": "r²SCAN", "program": "dft", "energy_above_hull_meV_per_atom": 46, "magnetic_order": "antiferromagnetic"}, "notes_on_the_results": {"notes": ["By Löwdin's projections, Cu's d orbitals hold 9.73 electrons, and dxy + dx²−y² − (dxz + dyz)/2 − dz² is −0.02, with z along the axis of Vzz. These counts move charge from anions to cations, so they compare only between sites with like neighbours, and to about 0.03 electron. A positive imbalance makes Vzz more positive, but uneven p orbitals, which aren't counted, often outweigh it.", "At Fe, Al1 and Al2, a coarser mesh of k-points may change the gradient by up to a quarter, or by 0.04 × 10²¹ V/m² where it is small.", "The remaining notes are on the crystal's structure and ground state.", "The crystal's relaxation moved far from the starting structure."]}, "run_times": {"this_property": ["r²SCAN single point with electric field gradients, 2 runs (14 atoms, spin-polarised): 51 s (504 k-points) and 60 s (1,008 k-points) on 16 vCPUs (Intel Xeon).", "r²SCAN single point (14 atoms, 504 k-points, spin-polarised): 56 s on 16 vCPUs (Intel Xeon).", "Together these used 45 vCPU-minutes."]}}